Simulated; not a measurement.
{"film": "amorphous In–Ga oxide (In:Ga = 2:1)", "defect": "a proton", "series": "Protons in whole cells of amorphous In–Ga–Zn oxides, from film to film", "method": "Plane-wave PAW DFT in our DFT code, at the one k-point (¼, ¼, ¼) and at the film's own fixed lattice. r²SCAN found the structures, with the middle of a smooth cutoff at 330 eV in the searches and then at 540 eV. HSE06, DD-PBE0 and HISS are single points at those structures, at 510 eV. DD-PBE0 has 1/ε∞ = 0.259 of exact exchange, by the film's calculated ε∞, and HISS is a double range-separated hybrid. An even number of electrons was relaxed without spin, and then tested for a lower magnetic state in r²SCAN, but not in the hybrids. \"HSE06, relaxed\" has each structure converged again in HSE06. The search alone was at the k-point (½, ½, ½). A site is named by the metals about its O in the perfect film. The proton was relaxed from three starts on every O, and from more on the lower ones, with no anneal of the film. The hydride was relaxed in holes throughout the cell, and again about the lowest. A minimum or a hop wasn't kept if its atoms that move over 0.5 Å are 20 or more, and form a chain across the cell, and so join their own images. A glass can relax for good when it's disturbed. So at low or limiting minima the defect was undone and the film relaxed, and any gain of over 0.05 eV was added back there, and at each minimum that is nearer to that film than to the first. That test can miss a gain, so a low site may still owe some of its depth to one. It can also find a gain that a form hadn't taken, which puts that form too high. H⁻ was also searched at a few single sites of the same cell, at (¼, ¼, ¼) and with its hops. The lowest of those forms count too where, after tests for a chain and for a gain, they lie clearly under the others in r²SCAN or in a hybrid's single point. At −1, H was also searched throughout the cell as a hydroxyl beside two electrons that metals trap, mostly by drawing two metals together as the O between them made way. That search was at (¼, ¼, ¼), and passed over any form whose undoing left the glass itself lower. Each such form has its own correction for images. It had no hops, so how fast it arises is unknown. The table's energies are r²SCAN single points at 540 eV on the search's structures. An O's lowest minimum may also be one that the search for hops came upon, and the low sites were searched hardest. The cell's lowest were relaxed again at 540 eV. A linear fit of ours, of the hybrids' energies to interatomic distances, then picked any further minima of charge +1 that a hybrid might put under the lowest, and up to three of those were converged too. One was passed over if it lay in another relaxed film, or if its own or a neighbour's undoing showed a gain in r²SCAN, or by that fit one of over half its depth in a hybrid. No value is the fit's. A formation energy has the Fermi level at the same method's conduction edge, with the atoms at rest, counts O from ½O₂ and H from ½H₂, and has Kumagai and Oba's correction for a charge's images, as the mean over the cell's converged structures at that charge. The level is the Fermi level at which the lowest forms that were found at the two charges tie, wherever they lie in the cell. It's counted from that edge, so one in the gap is negative. Lengths, charges and harmonic wavenumbers are r²SCAN's. In, Ga and Zn count as bonded to O within 2.65, 2.35 and 2.5 Å, and to H within 2.45, 2.2 and 2.25. A bond to O is broken or made if it passes that by 0.15 Å on both sides.", "film's_making": "The film is modelled by 8 cubic, periodic and stoichiometric cells of 180 atoms, with no surface and no hydrogen of their own. A learned potential cooled each from a melt, at 10 K/ps from 1,900 to 700 K, at no pressure. r²SCAN relaxed the cells to zero pressure, though a cube keeps a shear stress of about 1 GPa, and aged them: it put a vacancy (neutral, and +2) or a proton at each O, or a hydride beside each metal atom, relaxed, undid that and relaxed again, and kept any form that was over 0.04 eV lower with no O–O or metal–metal bond. A wider search can still find lower ones. A sputtered or ALD film isn't made so, and its structure may differ.", "known_errors": "In six cells of different compositions, r²SCAN's search for the proton went on with more starts at every O and about 70% more hops, which lowered the lowest site in one, by 0.06 eV. An anneal by a learned potential, of 32 ps at up to 900 K, then led to a deeper site in two, by 0.12 and 0.18 eV (9 and 15% of the long-range barrier), or in all six, by up to 0.5, if changes that span the cell count. None of those cells was of lowered density. Some of a site's depth in a hybrid may be a gain of the film's that r²SCAN lacks. The remaining tests were of defects at single sites in such films. Forms in five compositions were relaxed again in cells eight times as large, in r²SCAN at the lower cutoff and with no new search. Some bare vacancies then gave their electrons to the band, and fell by 0.4 to 1.5 eV (30% of r²SCAN's gap or more), so the small cell can hold forms that a film wouldn't. They were all three neutral ones whose filled level lay within 0.3 eV of the conduction edge, three of 13 from there to 0.7, and seven of nine at +1 within 0.6, but none of 13 deeper forms. With electrons kept at the defect, 39 levels moved by 0.05 eV (root mean square; 4% of that gap), and 81 formation energies by 0.06, but 20 others, in which more than five atoms move over 0.5 Å, by 0.18 (15%). At the same structures, 16 r²SCAN levels differed in VASP by 0.04 eV, and 40 formation energies by 0.07 (root mean squares; 3 and 5% of the gap). From each method's conduction edge, 29 levels lay on average 0.57 eV higher in r²SCAN than in the RPA with G₀W₀'s edge, and 0.40 higher in HSE06 (19 and 14% of G₀W₀'s gap). DD-PBE0's and HISS's differed from the RPA's by 2 and 5% of it (root mean squares), though their gaps are 17% wider. Those tests were made before the hydroxyl was searched at −1. With about twice the starts its energy stayed within 0.05 eV at 17 of 24 sites, fell at six, by up to 0.3 eV (about 25% of r²SCAN's gap), and rose at one, by 0.4. A site then also starts from the whole cell's other minima, which lowered about one in eight, by a median of 0.3 eV and up to 1.2. Others may be missed by as much. In cells eight times as large, 20 forms with two electrons trapped beside one H were relaxed again too. Five of the nine whose filled level lay over r²SCAN's conduction edge or within 0.3 eV of it gave them to the band, but none of 11 deeper ones. With their electrons kept, their levels moved by 0.05 eV (root mean square; 3% of r²SCAN's gap). With the hydroxyl, 13 r²SCAN levels differed in VASP by 0.02 eV (2% of the gap), and 11 lay on average 0.57 eV over the RPA's, HSE06's 0.36 over, DD-PBE0's 0.04 under and HISS's 0.06 over (19, 12, 1 and 2% of G₀W₀'s gap). The correction for images puts its whole charge at the H, which by a model of two point charges lowers its level by about 0.02 eV.", "lab_check": "We found no measured thermodynamic level or formation energy of this defect in an amorphous film, so those and their trends with composition are unchecked. r²SCAN and HSE06 make H a shallow donor in crystalline ZnO, In₂O₃ and β-Ga₂O₃, as H or muonium is observed to be, while DD-PBE0 and HISS put its (+1/−1) level 0.3 eV under β-Ga₂O₃'s conduction edge. In dense amorphous InGaZnO₄ each method makes the lowest H⁺ stabler than the lowest H⁻ up to the conduction edge, in all eight cells, and in HSE06 no neutral atom was stable at any of 58 sites, as measured carriers and muons imply. A hydroxyl beside two trapped electrons, which was searched after that check, is stabler than the cell's lowest H⁺ at the edge in one of them in DD-PBE0 and HISS, and in none in r²SCAN or HSE06. With no bar set, H⁻'s filled level there (at the 50 or so sites where it stood out from the valence band) was on average 27% shallower in HSE06 than a measured state that grows with H but may be OH's, and 3 to 6% deeper in HISS and DD-PBE0. Five of hydrogen's harmonic wavenumbers in crystalline ZnO and In₂O₃ were 5.3% from measured ones in r²SCAN (root mean square, with the stretches' anharmonicity taken out), which just misses our bar of 5%. HSE06's gap of amorphous InGaZnO₄ is 21% under measured ones, and DD-PBE0's and HISS's are 8 to 9% over.", "cell": {"name": "cell 8", "atoms": "In48 Ga24 O108", "side_Å": 13.11, "film's_density_g/cm³": 6.44, "defects_per_cm³": "4e+20"}, "table_in_r²SCAN": {"columns": "the O and its metals; and at its lowest minimum, H's distances to that O and to the next in Å, the furthest move of an atom of the film in Å, and the energy. Energies are in eV, over the table's lowest.", "rows": ["72 In4 1.004 1.57 0.4 1.38", "73 In4 0.982 2.14 0.4 1.28", "74 In4 0.987 1.84 1.1 0.72", "75 In2Ga2 0.988 1.92 0.4 1.64", "76 In2Ga 0.991 1.71 0.8 0.91", "77 In2Ga 0.987 1.75 0.3 0.16", "78 In2Ga2 0.976 2.32 0.9 1.37", "79 In2Ga 1.024 1.50 0.3 0.05", "80 In3Ga 1.020 1.61 0.4 1.59", "81 In2Ga 0.991 1.80 0.3 0.60", "82 In3Ga 0.997 1.74 0.9 0.92", "83 In3Ga 1.022 1.61 0.4 1.34", "84 In3 0.976 2.01 0.2 0.55", "85 In3Ga 1.001 1.63 0.8 0.57", "86 In3Ga 0.968 2.36 0.6 0.94", "87 In2Ga 0.992 1.65 0.5 0.15", "88 In3Ga 0.994 1.66 1.3 0.78", "89 In3Ga 1.007 1.55 0.6 0.64", "90 In3 0.994 1.75 0.3 0.50", "91 In2Ga2 0.990 1.71 0.5 0.58", "92 InGa2 0.989 1.68 0.8 0.96", "93 In4 0.997 1.72 1.3 0.91", "94 InGa2 1.021 1.58 0.3 1.07", "95 In3 0.998 1.79 0.8 0.67", "96 InGa2 1.018 1.56 0.5 0.57", "97 In4 0.994 1.64 0.8 0.86", "98 In4 0.973 1.94 1.2 1.02", "99 In2Ga2 0.978 2.07 0.5 1.19", "100 In3Ga 0.991 1.85 0.8 1.21", "101 In2Ga 0.990 1.86 0.7 0.85", "103 In2Ga2 0.976 2.13 0.9 0.98", "104 In3Ga 0.987 1.73 0.7 0.83", "105 In3Ga 0.981 2.04 0.5 1.57", "106 In4 0.987 1.79 0.5 1.05", "107 In3Ga 0.992 1.61 0.9 0.65", "108 In3 0.979 1.91 0.7 0.00", "109 In4 0.984 1.91 0.7 0.81", "110 In4 0.992 1.77 0.4 0.77", "111 In2Ga 0.979 1.90 0.5 0.55", "112 In3Ga 0.989 1.79 0.3 1.51", "113 In3Ga 0.967 1.99 0.8 0.89", "114 In2Ga2 1.039 1.53 0.6 0.95", "115 In2Ga 0.969 2.23 0.2 0.80", "116 In3 0.990 1.87 0.2 0.65", "117 InGa2 0.987 1.98 0.3 1.02", "118 In3Ga 0.964 2.28 1.3 0.78", "119 InGa2 1.000 1.59 0.5 0.53", "120 In3Ga 0.995 1.78 0.5 1.15", "121 In2Ga2 0.977 2.06 0.6 1.54", "123 In3 1.022 1.54 0.6 0.62", "124 In2Ga2 0.977 1.92 0.4 1.14", "125 InGa2 0.978 2.19 0.2 1.37", "126 In3Ga 1.022 1.58 0.9 1.31", "127 In3Ga 0.997 1.85 0.6 0.83", "128 In2Ga 0.987 1.89 0.7 1.16", "129 In2Ga 1.016 1.55 0.6 1.10", "130 In3Ga 1.018 1.56 0.6 0.66", "131 In4Ga 0.990 1.78 0.7 0.87", "132 InGa2 1.014 1.56 0.7 0.37", "133 InGa3 0.980 1.83 0.5 1.30", "134 In2Ga 1.006 1.67 0.7 0.66", "135 In3Ga 0.988 1.67 0.8 1.04", "136 In2Ga 0.994 1.82 0.6 0.54", "137 In4 0.984 1.95 0.6 0.84", "138 In2Ga2 1.041 1.48 0.6 1.47", "139 In3Ga 1.017 1.64 1.4 0.87", "140 In2Ga 0.989 1.80 0.5 0.45", "141 In2Ga 0.992 1.65 0.5 0.67", "142 In2Ga 0.970 2.36 0.3 0.71", "143 In4 0.998 1.66 0.5 1.25", "146 In4 1.007 1.56 0.5 0.56", "147 In3Ga 0.981 2.04 0.6 1.27", "148 In3Ga 0.985 2.10 0.5 1.07", "149 In3Ga 1.023 1.49 0.5 0.57", "151 In3Ga 0.997 1.61 0.6 0.79", "153 In3 0.982 1.84 1.0 0.34", "154 In2Ga 0.981 2.08 0.4 1.41", "155 In2Ga 1.040 1.51 0.3 0.69", "156 In2Ga 0.976 2.08 0.7 0.85", "157 Ga3 1.021 1.52 0.5 1.28", "158 In3Ga 1.013 1.65 0.6 1.58", "159 In4 1.002 1.74 0.7 0.76", "160 In4 0.976 1.81 0.3 0.88", "161 In3Ga 1.010 1.57 1.2 0.74", "162 In2Ga2 0.973 1.92 0.8 1.32", "163 InGa2 0.971 1.96 0.4 0.97", "164 In3Ga 0.986 1.92 0.7 1.01", "165 InGa2 0.981 2.09 0.4 0.49", "166 In2Ga2 0.986 2.05 0.5 1.36", "167 In2Ga 1.019 1.55 0.6 0.64", "168 In4 0.978 1.96 0.9 1.30", "169 In2Ga2 0.999 1.72 0.8 1.01", "170 In3Ga 0.997 1.68 0.5 1.10", "171 In3Ga 0.989 1.82 0.6 0.93", "172 In3Ga 1.021 1.51 0.7 0.97", "173 In4 0.996 1.61 0.7 0.59", "174 In2Ga 0.974 2.15 0.2 0.87", "175 In2Ga2 1.001 1.59 0.8 1.08", "176 In2Ga 1.057 1.50 0.8 0.62", "177 InGa2 0.998 1.80 0.4 0.97", "178 In2Ga 0.968 2.61 0.2 0.85", "179 InGa2 0.971 1.97 0.5 0.76"], "mean_eV": 0.9, "standard_deviation_eV": 0.34, "mean_by_metals_eV": {"In3": "0.47 at 7 sites", "In2Ga": "0.69 at 22 sites", "InGa2": "0.83 at 11 sites", "In4": "0.94 at 16 sites", "In3Ga": "1.00 at 30 sites", "In2Ga2": "1.20 at 13 sites"}}, "O_on_which_no_minimum_was_kept": {"In3": 2, "In2Ga2": 2, "In3Ga": 1, "In4": 1}, "cell's_gap_eV": {"r²SCAN": 1.36, "HSE06": 2.33, "DD-PBE0": 3.1, "HISS": 3.3, "HSE06, relaxed": 2.37}, "lowest_at_charge_+1": [{"site": "O 108 (In3)", "its_metals_in_the_perfect_film_(and_how_many_O_each_has)": "In at 2.09 Å (6 O), In at 2.17 Å (6 O), In at 2.22 Å (6 O)", "hydrogen_is": "a hydroxyl", "hydrogen": [{"nearest_O_Å": 0.979, "next_O_Å": 1.92, "between_those_O_Å": 2.85, "nearest_O's_metals": "In at 2.18 Å (6 O), In at 2.37 Å (6 O), In at 2.47 Å (6 O)", "Bader_charge_e": 0.58}], "H's_wavenumbers_cm⁻¹": [3478, 1050, 861], "film's_change": {"furthest_move": "O by 0.71 Å", "move_over_0.5_Å": "2 O and 1 In", "bonds_broken": "1 In–O and 1 Ga–O", "bonds_made": "1 In–O and 1 Ga–O"}, "atoms_within_3.5_Å_xyz": "H 0.00 0.00 0.00; O 0.80 -0.16 0.55; O -1.87 0.21 -0.38; In -0.17 -1.17 2.22; O -0.71 -2.42 0.26; O 0.64 2.11 -1.29; In 1.93 1.92 0.38; In -1.42 2.21 -0.81; In 1.47 -2.36 -0.35; In -1.95 -1.68 -1.26; O 1.18 -1.42 -2.24; Ga -2.88 0.56 1.17; In 1.85 0.61 -2.56; O -1.98 2.19 1.35; O -2.26 -0.72 2.33; O 3.26 0.82 -0.96", "formation_energy_eV": {"r²SCAN": -1.43, "HSE06": -1.32, "DD-PBE0": -1.0, "HISS": -1.03, "HSE06, relaxed": -1.29}}, {"site": "O 108 (In3)", "its_metals_in_the_perfect_film_(and_how_many_O_each_has)": "In at 2.09 Å (6 O), In at 2.17 Å (6 O), In at 2.22 Å (6 O)", "hydrogen_is": "a hydroxyl", "hydrogen": [{"nearest_O_Å": 0.979, "next_O_Å": 1.89, "between_those_O_Å": 2.82, "nearest_O's_metals": "In at 2.19 Å (6 O), In at 2.34 Å (6 O), In at 2.49 Å (6 O)", "Bader_charge_e": 0.58}], "H's_wavenumbers_cm⁻¹": [3462, 1069, 856], "film's_change": {"furthest_move": "O by 0.36 Å"}, "atoms_within_3.5_Å_xyz": "H 0.00 0.00 0.00; O 0.79 -0.16 0.55; O -1.82 0.21 -0.45; In -0.17 -1.21 2.21; O -0.70 -2.44 0.25; O 0.69 2.10 -1.32; In 1.94 1.88 0.38; In -1.38 2.17 -0.96; In 1.47 -2.38 -0.36; In -1.93 -1.71 -1.28; O 1.19 -1.41 -2.24; Ga -2.83 0.53 1.11; O -1.97 2.17 1.30; In 1.88 0.64 -2.59; O -2.26 -0.75 2.29", "formation_energy_eV": {"r²SCAN": -1.42, "HSE06": -1.31, "DD-PBE0": -0.99, "HISS": -1.01, "HSE06, relaxed": -1.28}}, {"site": "O 79 (In2Ga)", "its_metals_in_the_perfect_film_(and_how_many_O_each_has)": "Ga at 1.93 Å (5 O), In at 2.06 Å (6 O), In at 2.13 Å (6 O)", "hydrogen_is": "a hydroxyl", "hydrogen": [{"nearest_O_Å": 1.024, "next_O_Å": 1.5, "between_those_O_Å": 2.49, "nearest_O's_metals": "Ga at 2.09 Å (5 O), In at 2.15 Å (6 O), In at 2.29 Å (6 O)", "Bader_charge_e": 0.63}], "H's_wavenumbers_cm⁻¹": [2578, 1281, 1142], "film's_change": {"furthest_move": "O by 0.27 Å"}, "atoms_within_3.5_Å_xyz": "H 0.00 0.00 0.00; O -0.69 0.75 -0.12; O 0.66 -1.24 0.50; In -2.24 -0.59 -0.78; O 0.54 0.30 -2.43; Ga 0.08 1.97 -1.64; In -0.20 2.00 1.73; In -0.64 -1.47 2.20; O 0.72 2.90 -0.05; O -1.07 -2.21 -1.72; In 2.50 -0.84 1.46; O 2.91 0.60 -0.59; O -1.06 0.46 2.82; In 0.65 -2.94 -0.70; Ga 2.27 -0.28 -2.08; O -2.40 -1.69 1.02; O 2.00 1.30 2.03", "formation_energy_eV": {"r²SCAN": -1.38, "HSE06": -1.23, "DD-PBE0": -0.9, "HISS": -0.86, "HSE06, relaxed": -1.2}}], "lowest_H⁻_at_charge_−1,_from_172_starts": [{"hydrogen_is": "H on metal", "hydrogen": [{"nearest_O_Å": 2.424, "its_metals": "In at 1.83 Å (5 O), In at 1.98 Å (5 O)", "Bader_charge_e": -0.42}], "H's_wavenumbers_cm⁻¹": [1472, 875, 678], "film's_change": {"furthest_move": "O by 1.67 Å", "move_over_0.5_Å": "3 O and 1 In", "bonds_broken": "3 In–O", "bonds_made": "2 In–O"}, "atoms_within_3.5_Å_xyz": "H 0.00 0.00 0.00; In 0.91 -1.59 0.01; In 0.04 1.50 -1.29; O 1.82 1.59 -0.13; O -1.22 -2.23 0.19; O -2.04 1.04 -1.55; O -0.12 -0.56 -2.78; In -1.54 -1.44 2.11; O 0.51 -1.72 2.45; O 2.87 -0.93 0.66; O -2.98 -0.31 1.14; O -0.36 2.48 2.06; O 2.00 -2.05 -1.74; In 1.80 2.22 1.87", "formation_energy_eV": {"r²SCAN": 1.42, "HSE06": 1.15, "DD-PBE0": 0.8, "HISS": 0.6, "HSE06, relaxed": 1.11}, "notes": ["It came from the search at a single site, whose runs are in that one's record.", "The film doesn't go back once this form is undone, but in r²SCAN stays 0.07 eV over where it began, which could hide a gain of its own."]}, {"hydrogen_is": "H on metal", "hydrogen": [{"nearest_O_Å": 2.521, "its_metals": "In at 1.75 Å (5 O)", "Bader_charge_e": -0.4}], "H's_wavenumbers_cm⁻¹": [1685, 779, 553], "film's_change": {"furthest_move": "O by 0.66 Å", "move_over_0.5_Å": "1 O", "bonds_broken": "2 In–O", "bonds_made": "1 In–O"}, "atoms_within_3.5_Å_xyz": "H 0.00 0.00 0.00; In -1.73 0.21 0.16; In 1.07 -0.93 -2.02; O 1.01 -2.27 -0.41; O -0.21 0.70 -2.46; O -0.81 -0.16 2.52; O 2.26 -0.05 1.51; O -1.41 2.34 -0.44; Ga 0.94 0.43 2.67; O 2.44 0.50 -1.52; Ga 0.20 2.32 -1.76; O -2.38 -1.82 0.89; O -2.64 -0.27 -1.71; O 1.30 3.00 -0.40; O 0.73 2.25 2.43; In 3.05 1.46 0.27; In 2.73 -1.95 0.79", "formation_energy_eV": {"r²SCAN": 1.46, "HSE06": 1.2, "DD-PBE0": 0.84, "HISS": 0.58, "HSE06, relaxed": 1.17}}, {"hydrogen_is": "H on metal", "hydrogen": [{"nearest_O_Å": 2.49, "its_metals": "In at 1.78 Å (5 O), In at 1.93 Å (4 O)", "Bader_charge_e": -0.42}], "H's_wavenumbers_cm⁻¹": [1725, 961, 583], "film's_change": {"furthest_move": "O by 0.92 Å", "move_over_0.5_Å": "1 O", "bonds_broken": "1 In–O"}, "atoms_within_3.5_Å_xyz": "H 0.00 0.00 0.00; In 0.41 1.28 -1.17; In -1.53 -0.18 1.17; O -2.18 -1.01 -0.65; O 2.26 -1.08 -0.06; O 0.94 0.04 2.33; O -0.60 -2.09 1.52; O -1.24 2.41 -0.42; In 1.08 -2.67 0.25; O 1.94 2.20 0.02; In 2.72 0.57 1.17; O -1.37 1.76 2.17; O 1.75 0.26 -2.59; O -0.97 1.23 -2.87; O 0.22 -3.07 -1.65", "formation_energy_eV": {"r²SCAN": 1.49, "HSE06": 1.2, "DD-PBE0": 0.85, "HISS": 0.59, "HSE06, relaxed": 1.17}}], "level_(+1/−1)_with_H⁻_alone_at_−1,_from_the_conduction_edge_eV": {"r²SCAN": 1.43, "HSE06": 1.24, "DD-PBE0": 0.9, "HISS": 0.8, "HSE06, relaxed": 1.2}, "methods_agree_on_its_sign": true, "lowest_hydroxyls_beside_two_trapped_electrons_at_charge_−1,_from_382_starts": [{"hydrogen_is": "a hydroxyl", "hydrogen": [{"nearest_O_Å": 0.981, "next_O_Å": 1.7, "between_those_O_Å": 2.58, "nearest_O's_metals": "Ga at 2.03 Å (6 O), Ga at 2.12 Å (5 O), In at 2.24 Å (6 O)", "Bader_charge_e": 0.61}], "trapped_electrons": {"of_the_highest_filled_level": "In with 5 O has 20% (and gains 0.61 e), In with 5 O has 16% (and gains 0.47 e)", "closest_of_those_metals": "In–In at 2.87 Å, against 3.49 in the perfect film"}, "H's_wavenumbers_cm⁻¹": [3363, 977, 902], "film's_change": {"furthest_move": "O by 1.80 Å", "move_over_0.5_Å": "2 O", "bonds_broken": "3 In–O", "bonds_made": "3 In–O and 2 Ga–O"}, "atoms_within_3.5_Å_xyz": "H 0.00 0.00 0.00; O -0.03 0.97 -0.17; O -0.44 -1.56 -0.53; Ga 0.90 1.65 -1.84; In -0.78 -0.82 -2.40; O -1.49 -0.44 2.21; Ga -1.91 1.78 -0.70; O 1.95 0.84 1.69; In -2.18 -1.55 0.52; O -0.99 1.30 -2.40; In 0.77 2.52 1.24; O -2.93 0.17 -0.44; In 0.57 -0.26 2.96; O 2.43 -1.84 -0.68; O 2.69 1.16 -1.34; O 1.11 -0.13 -3.05; In 3.28 0.01 0.29; In 0.71 -3.22 -0.14; O -2.09 2.40 1.04; O 0.56 3.28 -0.79", "formation_energy_eV": {"r²SCAN": 0.61, "HSE06": 0.47, "DD-PBE0": 0.14, "HISS": 0.26, "HSE06, relaxed": 0.42}, "notes": ["Here, in r²SCAN, the highest filled level lies over the conduction edge or within 0.3 eV of it, so in a larger cell the band may take its electrons.", "The film doesn't go back once this form is undone, but in r²SCAN stays 0.39 eV over where it began, which could hide a gain of its own."]}], "that_level_with_the_lower_of_H⁻_and_a_hydroxyl_beside_two_trapped_electrons_eV": {"r²SCAN": 1.02, "HSE06": 0.89, "DD-PBE0": 0.57, "HISS": 0.65, "HSE06, relaxed": 0.86}, "methods_agree_on_that_one's_sign": true, "note_on_it": "In r²SCAN it rests on a shallow trap, whose electrons the band may take in a larger cell.", "notes": ["The defect was undone at 63 minima of charge +1, and the film gained under 0.05 eV at each."], "run_times": ["rough r²SCAN relaxations of a search, in our DFT code, 185 runs (180 to 181 atoms): 105 to 3,324 s each on 4 vCPUs (AMD EPYC, Intel Xeon).", "r²SCAN single points at the search's sites, with the search for lower states, in our DFT code, 5 runs (181 atoms): 880 to 3,401 s each on 8 vCPUs (AMD EPYC).", "r²SCAN relaxation and single point, in our DFT code, 11 runs (180 to 181 atoms): 176 to 585 s each on 8 vCPUs (AMD EPYC, AMD EPYC 9755, Intel Xeon).", "single points in HSE06, DD-PBE0, HISS, with the search for lower states, in our DFT code, 12 runs (181 atoms): 40 to 74 s each on one H100.", "HSE06 relaxation and single point, in our DFT code, 6 runs (181 atoms): 24 to 40 s each on one H100.", "single points in HSE06, DD-PBE0, HISS, with the search for lower states, in our DFT code (180 atoms): 38 s on one H200.", "HSE06 relaxation and single point, in our DFT code (180 atoms): 20 s on one H200.", "rough r²SCAN relaxations of a search, in our DFT code (180 atoms): 48 s on 8 vCPUs (AMD EPYC).", "single points in r²SCAN, HSE06, DD-PBE0, HISS, with the search for lower states, in our DFT code (180 atoms): 149 s on one H200.", "single points in HSE06, with the search for lower states, in our DFT code (180 atoms): 36 s on one H200.", "the whole cell's rough r²SCAN force constants, by finite differences, in our DFT code, 6 runs (181 atoms): 152 to 228 s each on one H100.", "single points in HSE06, DD-PBE0, HISS, with the search for lower states, in our DFT code, 6 runs (181 atoms): 770 to 1,588 s each on 16 vCPUs (AMD EPYC, Intel Xeon).", "HSE06 relaxation and single point, in our DFT code, 3 runs (181 atoms): 462 to 569 s each on 16 vCPUs (AMD EPYC, Intel Xeon).", "the whole cell's rough r²SCAN force constants, by finite differences, in our DFT code, 9 runs (181 atoms): 7,283 to 22,760 s each on 4 vCPUs (AMD EPYC, Intel Xeon).", "r²SCAN saddle search and single point, in our DFT code, 9 runs (181 atoms): 226 to 586 s each on 8 vCPUs (AMD EPYC, Intel Xeon).", "HSE06 saddle search and single point, in our DFT code, 5 runs (181 atoms): 909 to 1,431 s each on 16 vCPUs (AMD EPYC, Intel Xeon).", "HSE06 saddle search and single point, in our DFT code, 4 runs (181 atoms): 34 to 43 s each on one H100.", "the molecule H₂ in each method, in our DFT code (2 atoms): 61 s on one H200.", "r²SCAN force constants by finite differences, in our DFT code, 9 runs (181 atoms): 232 to 724 s each on 8 vCPUs (AMD EPYC, AMD EPYC 9755, Intel Xeon)."]}